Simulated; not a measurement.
{"formula": "La5AgTe8", "space_group": "I-4", "property": "spin–orbit splittings at the band edges", "method": {"name": "r²SCAN with spin–orbit coupling", "program": "dft", "known_error": "In our tests on 11 semiconductors with no atom heavier than tellurium, r²SCAN's split-off energies were typically 5% under the measured ones (in Carrier and Wei, arXiv:cond-mat/0403409), while its gaps are usually too narrow, and its spin splittings have had only one test against measurement (Sakano et al., arXiv:1205.3005)."}, "notes": ["The bands, and so the gap, were made self-consistent with spin–orbit coupling, with no atom moved.", "The remaining notes are on the crystal's structure and ground state.", "r²SCAN+rVV10 puts Cu's and Ag's filled d levels too high, so such a compound's gap is typically 0.6 to 1.1 eV too narrow, and can close.", "With spin–orbit coupling a gap in r²SCAN+rVV10 is usually too narrow, so it needn't be nearer the real one than the gap without."], "structure": {"cell": {"a": 9.544, "c": 9.797}, "sites": [["Ag", "2a", 0, 0, 0], ["La", "2c", 0, 0.5, 0.25], ["La", "8g", 0.1267, 0.2518, 0.6318], ["Te", "8g", 0.0682, 0.313, 0.9571], ["Te", "8g", 0.0784, 0.1796, 0.3136]], "relaxed_in": "r²SCAN+rVV10", "starting_structure": "a calculated one from the Alexandria database"}, "values": {"r²SCAN_gap_without_the_coupling_eV": 1.35, "r²SCAN_gap_with_the_coupling_eV": 1.1, "valence_top_at": "Γ", "conduction_bottom_at": "Γ", "valence_spin_splitting_meV": 0, "valence_spin_splitting_coefficient_α_eV_Å": "under 0.05", "conduction_spin_splitting_meV": 0, "conduction_spin_splitting_coefficient_α_eV_Å": 0.06}, "ground_state": {"method": "r²SCAN+rVV10", "program": "dft", "energy_above_hull_meV_per_atom": 35, "magnetic_order": "none"}, "notes_on_the_results": {"notes": ["Without the coupling, neither edge is a threefold level that lies clear of the other bands, so no split-off energy is given.", "Spins at the valence edge: the band's two branches lie within 1 meV of each other. Near Γ they have no splitting that is linear in k, or one with a coefficient under 0.05 eV Å. The fit gives about 0.010, which is too small to be resolved here.", "Spins at the conduction edge: the band's two branches lie within 1 meV of each other. Near Γ they part by 2αk, with a linear coefficient α of 0.06 eV Å across [0 0 1] and next to nothing along it. The spins turn the opposite way to k as k goes round the point, in Dresselhaus's pattern. Their component along any one axis makes up at most 50% of their squared length, with each direction of k weighted by its splitting squared. Rashba's pattern makes up 0% of the spins' squared length, with the same weights."]}, "run_times": {"this_property": ["r²SCAN single point, 2 runs (14 atoms): 12 s (3×3×3 k-mesh) and 27 s (96 k-points) on 4 vCPUs (AMD EPYC).", "r²SCAN single point with band energies (14 atoms, 3×3×3 k-mesh, bands at 34 k-points): 14 s on 16 vCPUs (AMD EPYC).", "r²SCAN single point with band energies (14 atoms, 3×3×3 k-mesh, bands at 20 k-points): 35 s on 4 vCPUs (AMD EPYC).", "r²SCAN+SOC single point with band energies (14 atoms, 3×3×3 k-mesh, with a search for the band edges over many further k-points): 72 s on 16 vCPUs (AMD EPYC).", "Together these used 28 vCPU-minutes."]}}